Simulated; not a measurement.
{"formula": "V5W4Fe", "space_group": "P4/mmm", "property": "orbital make-up of the electronic states", "method": {"name": "r²SCAN, with Löwdin's projections of the states", "program": "our DFT code", "known_error": "In our tests on 61 crystals, our DFT code and VASP agreed within 0.05 eV on a centre and 1 point on a share nine times in ten, but another choice of orbitals often changes a share by 10 to 60% of itself, and typically moves a centre by 0.1 eV, or by 0.3 for an early metal's d and 0.7 for a metal's p."}, "notes": ["Our DFT code projects the states on free atoms' orbitals, made orthogonal by Löwdin's method, and our own script averages over energy, so counts and shares are approximate.", "A shell's centre is the mean energy of the middle 80% of its filled states, over all its element's atoms, and its marks are the means around their 10% and 90% points. Its count includes its share of the bonds, so a formally empty shell has one too.", "Energies are from the Fermi level, and states are counted down to −12 eV, or −17 for V 3d and W 5d. A shell may have gaps between its marks, so its centre is a mean and needn't be a level. Weight in a distant band can pull a mark far out, and the centre too.", "Densities of states are of both spins, and are converged to about 5%, except beside narrow peaks and in dips. Those at the Fermi level are averaged over about 0.1 eV, so beside a steep edge they take in its tail.", "The rest of the states lies in shells that aren't named, such as most elements' outer s, or in no orbital, as between the atoms. Most metals' empty p shells aren't projected on, so their neighbours' counts and shares take in part of that weight.", "These states are calculated without spin–orbit coupling, which would split W 5d.", "The remaining notes are on the crystal's structure and ground state.", "r²SCAN puts the magnetic metals Cr, Fe and Co too low in energy beside many of their compounds, so one that has been made can seem unstable, most of all where that element is among its competing phases.", "r²SCAN can give a metal moments that are too large, or that the real one lacks, and can choose the wrong order."], "caution": "The crystal's structure or ground state is in some doubt; see the notes after the results.", "values": {"filled_shells": {"V 3d": {"electrons_per_atom": 3.9, "centre_eV": -1.78, "lower_mark_eV": -3.9, "upper_mark_eV": -0.4}, "W 5d": {"electrons_per_atom": 5.1, "centre_eV": -2.29, "lower_mark_eV": -4.2, "upper_mark_eV": -0.6}, "Fe 3d": {"electrons_per_atom": 6.7, "centre_eV": -2.75, "lower_mark_eV": -4.1, "upper_mark_eV": -1.0}}, "states_at_the_fermi_level_per_eV_per_atom": 0.55, "mean_states_per_eV_per_atom_in_ranges_from_the_fermi_level": {"−1.5 to 0 eV": 1.25, "−0.3 to 0 eV": 0.75, "0 to 0.3 eV": 0.51, "0 to 1.5 eV": 0.73}, "shares_at_the_fermi_level_percent": {"V 3d": 47, "W 5d": 28, "Fe 3d": 5, "the rest": 19}, "states_at_the_fermi_level_per_eV_per_atom_of_its_element": {"V 3d": 0.52, "W 5d": 0.39, "Fe 3d": 0.29}}, "structure": {"cell": {"a": 3.048, "c": 15.18}, "sites": [["V", "1a", 0, 0, 0], ["V", "2g", 0, 0, 0.2037], ["V", "2g", 0, 0, 0.4052], ["W", "2h", 0.5, 0.5, 0.1015], ["W", "2h", 0.5, 0.5, 0.3047], ["Fe", "1d", 0.5, 0.5, 0.5]], "relaxed_in": "r²SCAN", "starting_structure": "a calculated one from the Alexandria database"}, "ground_state": {"method": "r²SCAN", "program": "our DFT code", "energy_above_hull_meV_per_atom": 21, "magnetic_order": "ferrimagnetic", "kind_of_order_is_decided_in_this_method": false}, "notes_on_the_results": {"notes": ["Within 1.5 eV of the Fermi level the density of states, per eV and atom and averaged over about 0.1 eV, is highest (1.59) at −0.80 eV. It stays above half of that from −2.63 to −0.18 eV, which reaches beyond those 1.5 eV. Within 1.5 eV of the Fermi level it is lowest (0.51) at +0.10 eV.", "The remaining notes are on the crystal's structure and ground state.", "The magnetic order is undecided, since the lowest states are too close to rank with confidence."]}, "run_times": {"this_property": ["Our DFT code, r²SCAN single point with density of states (10 atoms, 432 k-points, 2,205-point k-mesh for the density of states, spin-polarised): 52 s on 16 vCPUs (AMD EPYC)."]}}